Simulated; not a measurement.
{"formula": "SrLaCuS3", "space_group": "Cmcm", "property": "band gap under pressure", "method": {"name": "r²SCAN, from cells of slightly less and more volume with the shape and atoms relaxed, at 0 K", "program": "dft", "known_error": "In our tests of r²SCAN on nine mostly stiff crystals without moments, the gap's dE/d ln V was on average 1.0 eV from the measured one and its dE/dP 7 meV per GPa, though a soft crystal's error per GPa can be many times that."}, "notes": ["The remaining notes are on the crystal's structure and ground state.", "r²SCAN puts Cu's and Ag's filled d levels too high, so such a compound's gap is typically 0.6 to 1.1 eV too narrow, and can close."], "caution": "Some of these results are doubtful; see the notes after them.", "values": {"gap_slope_with_pressure_meV_per_GPa": null, "gap_slope_with_log_volume_eV": null, "least_direct_gap_slope_with_log_volume_eV": -0.32, "hydrostatic_bulk_modulus_GPa": 51.1}, "structure": {"cell": {"a": 4.055, "b": 12.969, "c": 10.869}, "sites": [["Sr", "4c", 0, 0.2509, 0.25], ["La", "4a", 0, 0, 0], ["Cu", "4c", 0, 0.5278, 0.25], ["S", "4c", 0, 0.9242, 0.25], ["S", "8f", 0, 0.3598, 0.5833]], "relaxed_in": "r²SCAN", "starting_structure": "a calculated one from the Open Quantum Materials Database"}, "ground_state": {"method": "r²SCAN", "program": "dft", "energy_above_hull_meV_per_atom": 33, "band_gap_eV": 1.69, "magnetic_order": "none"}, "notes_on_the_results": {"notes": ["With 2% less and more volume (steps of 0.02 in ln V), and the shape and atoms relaxed, the pressure changes by +1.07 and −0.97 GPa, which is a bulk modulus of 51.1 GPa. Each 1% of volume changes a by 0.22%, b by 0.46% and c by 0.32%.", "The r²SCAN gap changes by −16 meV when squeezed and by +7 meV when stretched. Those make no single slope. The squeezed side alone gives a dE/d ln V of 0.81 eV and the stretched side 0.36, and neither counts as a result.", "The least direct gap changes by +6 meV when squeezed and by −7 meV when stretched, so its dE/d ln V is −0.32 eV and its dE/dP is 6.3 meV per GPa.", "Its elastic constants didn't settle whether the structure is mechanically stable, and these results are for it with its symmetry kept.", "A slope of under 1 eV in the volume is within the method's error, so even its sign is unsure.", "The remaining notes are on the crystal's structure and ground state.", "The crystal lies 33 meV per atom above another structure of this formula, one from the Materials Project in space group Pnma."]}, "run_times": {"this_property": ["r²SCAN relaxation in a fixed cell, 6 runs (12 atoms, 162 k-points): from 13 s (2 steps) to 52 s (4 steps) on 16 vCPUs, summing to 2.2 min.", "r²SCAN single point with band energies, 3 runs (12 atoms, 48 k-points, bands at 32 k-points): 16 to 17 s each on 4 vCPUs (AMD EPYC), summing to 49 s.", "Together these used 38 vCPU-minutes."]}}